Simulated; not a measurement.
{"formula": "K2Sm2IrO7", "space_group": "R-3c", "property": "band gap and magnetic moments under pressure", "method": {"name": "r²SCAN, from cells of slightly less and more volume with the shape and atoms relaxed, at 0 K", "program": "our DFT code", "known_error": "In our tests of r²SCAN on nine mostly stiff crystals without moments, the gap's dE/d ln V was on average 1.0 eV from the measured one and its dE/dP 7 meV per GPa, though a soft crystal's error per GPa can be many times that, and those tests say nothing of a magnet's slopes; none of those tests used our PAW files with 4f in the core."}, "notes": ["With 4f held in the core, the band edges are those of the other electrons, and the real crystal may have a 4f level between them.", "The slopes leave out spin–orbit coupling, which can change them.", "The remaining notes are on the crystal's structure and ground state.", "Sm is calculated as trivalent, with its 4f electrons held in the core, so their moment and levels are left out. Its PAW file is pslibrary's, regenerated with an added f projector that was set by agreement with VASP.", "Sm's empty 4f level may really lie below the conduction band, and narrow the gap.", "The ground state's values with spin–orbit coupling are our DFT code's without it, plus the changes that VASP finds in r²SCAN, since our DFT code can't add it with our PAW files that hold 4f electrons in the core.", "The magnetic orders were compared without spin–orbit coupling, which is strong on Ir, and can change which is lowest.", "r²SCAN can choose the wrong magnetic order, or give one to a crystal that really has none."], "caution": "Some of these results are doubtful; see the notes after them.", "values": {"gap_slope_with_pressure_meV_per_GPa": -6.3, "gap_slope_with_log_volume_eV": 0.56, "least_direct_gap_slope_with_log_volume_eV": 0.78, "log_moment_slope_with_log_volume": 0.12, "hydrostatic_bulk_modulus_GPa": 88.2}, "structure": {"cell": {"a": 5.635, "c": 37.738}, "sites": [["K", "12c", 0, 0, 0.0869], ["Sm", "12c", 0, 0, 0.191], ["Ir", "6b", 0, 0, 0], ["O", "6a", 0, 0, 0.25], ["O", "36f", 0.0121, 0.4226, 0.1938]], "relaxed_in": "r²SCAN", "starting_structure": "a calculated one from the Materials Project"}, "ground_state": {"method": "r²SCAN", "program": "our DFT code", "energy_above_hull_meV_per_atom": 0, "band_gap_eV": 0.96, "band_gap_with_spin_orbit_eV": 0.88, "magnetic_order_without_4f_moments": "antiferromagnetic"}, "notes_on_the_results": {"notes": ["With 2% less and more volume (steps of 0.02 in ln V), and the shape and atoms relaxed, in the same magnetic order, the pressure changes by +1.85 and −1.68 GPa, which is a bulk modulus of 88.2 GPa. Each 1% of volume changes a by 0.39% and c by 0.21%.", "The r²SCAN gap changes by −11 meV when squeezed and by +11 meV when stretched, so dE/d ln V is 0.56 eV and dE/dP is −6.3 meV per GPa.", "The least direct gap changes by −17 meV when squeezed and by +14 meV when stretched, so its dE/d ln V is 0.78 eV and its dE/dP is −8.9 meV per GPa.", "The integral of the spin density's size, which is 0.25 μB per atom, changes by −0.24% when squeezed and by +0.23% when stretched, so d ln m/d ln V is 0.12.", "A slope of under 1 eV in the volume is within the method's error, so even its sign is unsure.", "The remaining notes are on the crystal's structure and ground state.", "Without a U, the gap in r²SCAN of a compound with moments on an open d shell can be several times too narrow."]}, "run_times": {"this_property": ["Our DFT code, r²SCAN relaxation in a fixed cell, 7 runs (48 atoms, 60 k-points, spin-polarised): from 72 s (4 steps) to 1.8 min (5 steps) on 16 vCPUs (AMD EPYC), summing to 10 min.", "Our DFT code, r²SCAN single point with band energies, 3 runs (48 atoms, 60 k-points, spin-polarised): from 56 s (bands at 37 k-points) to 2.1 min (bands at 49 k-points) on 16 vCPUs (AMD EPYC), summing to 4.2 min.", "Together these used 3.8 vCPU-hours."]}}